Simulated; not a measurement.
{"formula": "Tl6OSe2", "space_group": "C2/m", "property": "spin–orbit splittings at the band edges", "method": {"name": "r²SCAN with spin–orbit coupling", "program": "dft", "known_error": "In our tests on 11 semiconductors with no atom heavier than tellurium, r²SCAN's split-off energies were typically 5% under the measured ones (in Carrier and Wei, arXiv:cond-mat/0403409), while its gaps are usually too narrow, and its spin splittings have had only one test against measurement (Sakano et al., arXiv:1205.3005)."}, "notes": ["The bands, and so the gap, were made self-consistent with spin–orbit coupling, with no atom moved."], "caution": "The crystal's structure or ground state is in some doubt; see the notes after the results.", "values": {"r²SCAN_gap_without_the_coupling_eV": 0.11, "r²SCAN_gap_with_the_coupling_eV": 0.0}, "structure": {"cell": {"a": 13.3, "b": 4.065, "c": 9.444, "beta": 100.95}, "sites": [["Tl", "4i", 0.0402, 0, 0.2632], ["Tl", "4i", 0.3618, 0, 0.4173], ["Tl", "4i", 0.3735, 0, 0.0328], ["O", "2a", 0, 0, 0], ["Se", "4i", 0.2897, 0, 0.718]], "relaxed_in": "r²SCAN+rVV10", "starting_structure": "a calculated one from the Alexandria database"}, "ground_state": {"method": "r²SCAN+rVV10", "program": "dft", "energy_above_hull_meV_per_atom": 38, "magnetic_order": "none"}, "notes_on_the_results": {"notes": ["With the coupling any gap is under 0.05 eV in this functional, so there are no band edges to tell of.", "The remaining notes are on the crystal's structure and ground state.", "In r²SCAN+rVV10, a gap as narrow as this crystal's is often half the real one, or less.", "Spin–orbit coupling takes the ground state's density of states at the Fermi level from 0.00 to 0.03 per eV per atom."]}, "run_times": {"this_property": ["r²SCAN single point, 2 runs (9 atoms): 11 s (48 k-points) and 24 s (162 k-points) on 4 vCPUs (Intel Xeon).", "r²SCAN single point with band energies (9 atoms, 108 k-points, bands at 140 k-points): 10 s on 16 vCPUs (Intel Xeon).", "r²SCAN single point with band energies, 2 runs (9 atoms, 108 k-points): 20 s (bands at 30 k-points) and 21 s (bands at 43 k-points) on 4 vCPUs (Intel Xeon).", "r²SCAN+SOC single point with band energies (9 atoms, 60 k-points, with a search for the band edges over many further k-points): 20 s on 16 vCPUs (Intel Xeon).", "Together these used 13 vCPU-minutes."]}}